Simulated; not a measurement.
{"formula": "In2O3", "space_group": "Ia-3", "property": "an insulator's onset of absorption, refractive index and limiting solar efficiency", "method": {"name": "an absorption spectrum, starting from the crystal as relaxed in r²SCAN", "program": "dft", "settings": {"gap": "own", "wavelength": 589, "thickness": 500}, "run_in": "r²SCAN", "by_quantity": ["optical gap: r²SCAN with independent particles and r²SCAN's gap, where absorption reaches 1 per μm", "birefringence: r²SCAN with independent particles and r²SCAN's gap, at long wavelengths; in size", "electronic permittivity: r²SCAN with independent particles and r²SCAN's gap", "refractive index: r²SCAN with independent particles and r²SCAN's gap, at long wavelengths"], "in_general": "Direct transitions are summed as independent particles, usually on r²SCAN's bands, and all are moved by one shift, to the chosen method's least direct gap. Excitons, local fields, phonons and spin–orbit coupling are left out. Abbe numbers are typically a quarter too high, and absorption near the edge is often only half the measured. The DFT code gives the shifted dielectric function and the gap's transitions, from few k-points, since it interpolates by k·p theory. Our own scripts work out the absorption, indices, Kane energy and a film's limiting efficiency under NREL's ASTM G173 spectrum."}, "structure": {"cell": {"a": 10.158}, "sites": [["In", "8a", 0, 0, 0], ["In", "24d", 0.2839, 0, 0.25], ["O", "48e", 0.0954, 0.1401, 0.6321]], "relaxed_in": "r²SCAN", "starting_structure": "a measured one from the Crystallography Open Database"}, "values": {"photon_energy_at_which_absorption_reaches_1_per_μm_in_eV": "2.43 (0.77 eV above the gap)", "height_of_the_onset_of_absorption_above_the_band_gap_in_eV": 0.77, "Kane_energy_of_the_transition_across_the_least_direct_gap_in_eV": 0.0, "spread_of_the_onset_of_absorption_between_polarisations_in_eV": 0, "absorption_coefficient_at_589_nm_in_per_μm": 0.12, "limiting_solar_efficiency_of_a_film_500_nm_thick_in_%": 10.5, "refractive_index_at_589_nm": 2.21, "refractive_index_at_589_nm_if_that_lies_below_the_direct_gap": null, "long-wave_refractive_index_by_independent_particles": 2.08, "electronic_permittivity_by_independent_particles": 4.31, "birefringence_at_589_nm": 0, "birefringence_at_589_nm_if_that_lies_below_the_direct_gap": null, "long-wave_birefringence_by_independent_particles": 0, "Abbe_number": null}, "notes_on_the_results": {"notes": ["Optical spectrum by independent particles, in the DFT code with r²SCAN, without excitons, local fields, phonons or spin–orbit coupling. The least direct gap is the same as in r²SCAN, 1.66 eV. That is also its band gap.", "The transition across r²SCAN's least direct gap, at Γ, is forbidden or nearly so: its Kane energy 2|p|²/m is under 0.01 eV. The first one at that point whose mean Kane energy is 1 eV or more lies 0.78 eV higher.", "Averaged over polarisations, absorption reaches 1 per μm (10⁴ cm⁻¹) at 2.43 eV, which is 0.77 eV above the band gap of 1.66 eV, and 10 per μm at 3.25 eV. At 589 nm (2.10 eV) it is 0.12 per μm. Direct absorption that is under 1 per μm, but can still matter in a thick piece, begins at the least direct gap of 1.66 eV.", "With the ions held, the mean permittivity is 4.31 in the static limit, for a long-wave index of 2.08. At 589 nm the refractive index is 2.21. That photon's energy lies above the direct gap, so the index there is the real part of a complex one, and can change fast with the wavelength. The index rises by 0.1805 from 656 to 486 nm, for an Abbe number of 6.7, which doesn't count, since the crystal absorbs at or near those wavelengths.", "Sunlight (AM1.5G) offers 23.9 mA/cm² above the band gap of 1.66 eV, of which a film 500 nm thick on a mirror, with no reflection at its front, absorbs 8.6. With only the radiative loss of a perfect absorber with that gap, the film's efficiency would be 10.5%."]}, "run_times": {"this_calculation": ["r²SCAN single point with independent-particle optics, 2 runs (40 atoms, 32 k-points): 29 s (1 k-point for the optics, 56 empty bands) and 7.3 min (115 empty bands) on 4 vCPUs."]}}